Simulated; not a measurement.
{"material": "amorphous Ge₄₂Si₂₂Te₃₆", "nominal_atomic_percent": {"Ge": 42.0, "Si": 22.0, "Te": 36.0}, "how_its_cells_were_made": "A learned potential (a NEP) cooled 6 melts of about 100 atoms (starting temperature 1200 K) at 0.7 K/ps, under 0.3 GPa, and another, PET-MAD, annealed them. VASP, in r²SCAN+rVV10 without spin, then relaxed each glass's atoms and volume at 0 K. The melts were cooled under a load, which was chosen to bring six trial glasses near their measured densities. So fast a quench leaves more disorder than a real glass has, and the composition may really crystallise or unmix.", "cell": "Number 4 of 6. One cell's values scatter about the glass's.", "atoms_in_the_cell": {"Ge": 42, "Si": 22, "Te": 36}, "structure": {"method": "A learned potential's quench, last relaxed in r²SCAN+rVV10 by our DFT code.", "cubic_cell_side_angstrom": 14.187, "positions_angstrom": {"Ge": [[1.41, 2.1, 3.25], [11.47, 5.67, 12.19], [12.68, 10.44, 1.43], [7.25, 9.51, 3.39], [0.36, 0.12, 14.02], [12.21, 12.87, 4.81], [11.24, 1.95, 14.09], [13.95, 8.55, 0.1], [12.81, 3.44, 5.76], [2.01, 7.11, 4.01], [5.5, 3.63, 3.25], [13.59, 5.94, 10.37], [6.35, 0.65, 8.1], [2.62, 4.83, 11.65], [7.88, 12.81, 12.57], [11.98, 6.13, 8.42], [3.66, 1.37, 0.42], [9.18, 4.58, 12.4], [2.53, 5.97, 1.85], [14.0, 13.64, 6.46], [13.48, 5.66, 6.55], [8.28, 1.18, 2.33], [6.59, 6.57, 0.51], [1.51, 6.08, 7.5], [7.89, 5.91, 10.71], [11.46, 2.23, 7.4], [7.17, 1.05, 12.57], [5.04, 5.9, 2.35], [7.07, 1.6, 10.2], [5.41, 12.04, 12.67], [10.51, 8.09, 8.25], [1.96, 8.38, 8.43], [5.33, 9.73, 13.7], [0.83, 4.2, 13.4], [3.79, 1.84, 2.87], [11.23, 12.57, 1.28], [6.87, 2.98, 1.34], [6.15, 12.5, 8.67], [0.05, 0.29, 2.28], [1.93, 7.37, 14.11], [9.82, 1.09, 5.94], [13.55, 9.6, 5.69]], "Si": [[7.73, 9.36, 9.51], [1.81, 12.22, 7.08], [4.65, 11.59, 10.33], [0.83, 7.93, 10.57], [10.86, 8.79, 1.51], [4.95, 4.25, 12.05], [4.35, 13.96, 3.92], [10.33, 1.62, 3.63], [3.87, 13.18, 14.16], [7.05, 8.88, 1.01], [6.14, 6.26, 12.39], [11.94, 0.09, 2.9], [2.68, 7.23, 11.85], [4.85, 8.15, 11.97], [5.4, 9.32, 10.06], [13.2, 10.97, 3.76], [1.78, 1.94, 13.24], [5.51, 2.45, 13.54], [7.49, 1.55, 6.18], [3.72, 13.21, 6.09], [9.36, 2.16, 12.5], [1.52, 9.92, 6.59]], "Te": [[12.1, 13.72, 13.15], [8.47, 11.77, 9.52], [0.83, 1.92, 5.81], [8.02, 8.24, 7.26], [8.56, 13.04, 1.16], [0.45, 4.28, 2.27], [1.17, 12.31, 3.35], [13.49, 7.25, 4.42], [12.22, 10.05, 7.9], [5.98, 3.93, 9.73], [9.67, 1.12, 10.18], [2.17, 12.01, 9.67], [9.8, 8.46, 10.78], [13.55, 9.55, 11.84], [3.12, 1.27, 11.26], [10.01, 12.69, 6.13], [9.16, 9.59, 13.99], [6.9, 3.92, 5.48], [11.27, 3.97, 3.71], [5.97, 7.31, 4.31], [12.93, 0.45, 8.66], [2.98, 9.46, 4.61], [3.33, 9.25, 1.11], [9.67, 8.19, 3.62], [4.56, 7.86, 8.19], [12.74, 3.28, 12.18], [10.29, 4.17, 8.72], [3.05, 5.28, 5.59], [4.81, 12.18, 2.18], [8.65, 4.92, 0.88], [12.09, 6.63, 0.56], [3.93, 1.22, 7.38], [1.66, 12.1, 13.59], [1.53, 4.18, 9.29], [5.51, 11.39, 6.4], [6.92, 14.06, 4.34]]}}, "density": {"method": "The volume that VASP's r²SCAN+rVV10 gave after the learned potential's quench.", "known_error": "It was about 4% under the measured density in 32 chalcogenide glasses and films.", "g_per_cm3": 4.8}, "thermal_conductivity": {"method": "Calculated by the harmonic theory of Allen and Feldman, in r²SCAN+rVV10 without spin, by our plane-wave PAW DFT code. That relaxed the cell's atoms again at its volume, to 0.003 eV/Å, and found its force constants by perturbation theory, at 300 eV and Γ. They were interpolated to 4×4×4 wavevectors. The long-ranged forces of the Born charges are left out in this cell, where the filled and empty levels at that k-point, which may be a defect's, lie within 0.5 eV, and the levels there are smeared by 0.05 eV. A mode's diffusivity sums its couplings to the others by the heat flux, and we gave that sum's delta function a Gaussian's standard deviation of 0.48 meV, which is four spacings of the lower half of the modes. The modes have Bose–Einstein statistics, and the structure is frozen at every temperature. Anharmonicity, the long free paths of sound waves, any electrons' heat and a film's interfaces are left out.", "known_error": "It usually reads low, and it failed its check on changes. For about 35 chalcogenide glasses and films at room temperature, it gave a median of about 0.75 of the measured value, and 0.6 to 1.15 for eight in ten. Most bulk selenides read about 0.7, as did Ge₂Sb₂Te₅, the best-measured film, while one laboratory's films and two Te-rich glasses mostly read high. It followed the changes among bulk Ge–Ga–Se glasses, but among like tellurides it did worse than assuming none. Other temperatures are unchecked, and many such glasses soften or crystallise below 600 K.", "at_300_k_w_per_m_k": 0.177, "along_x_y_and_z_at_300_k_w_per_m_k": [0.18, 0.176, 0.175], "by_temperature_w_per_m_k": {"100 K": 0.156, "150 K": 0.168, "200 K": 0.173, "250 K": 0.176, "300 K": 0.177, "400 K": 0.179, "500 K": 0.179, "600 K": 0.18}}, "run_times": ["r²SCAN+rVV10 relaxation, perturbation theory and Allen–Feldman sums in our DFT code (100 atoms): 746 s on 16 vCPUs (AMD EPYC)."]}